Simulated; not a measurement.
{"formula": "LiBO2", "space_group": "P2_1/c", "property": "elastic stiffness", "method": {"name": "r²SCAN, from the stresses under strains of about 1% with the atoms relaxed, at 0 K", "program": "dft", "known_error": "In our tests of r²SCAN on semiconductors and insulators without moments, the bulk modulus was typically 6% from the measured one (167 crystals), and the shear modulus 4%, mostly too high (57)."}, "notes": ["The constants are the independent ones, in Voigt's notation, with x along a and y in the plane of a and b.", "The first three moduli are a polycrystal's, as Hill's means of Reuss's and Voigt's bounds, and they give the sound speeds and the Debye temperature. The hydrostatic bulk modulus is a single crystal's, in the limit of zero pressure. The minimum conductivity is Cahill's estimate of what vibrations alone would carry in the same solid fully disordered, at high temperature, and isn't the crystal's.", "An elastically stable crystal can still have unstable vibrations.", "The remaining notes are on the crystal's structure and ground state.", "A real form can lie above another if it is made at high pressure or temperature. DFT can also misrank two forms, as r²SCAN puts rutile above anatase, and hcp Co above bcc.", "The gap in r²SCAN is typically 20 to 30% too narrow, by our tests."], "caution": "Some of these results are doubtful; see the notes after them.", "values": {"bulk_modulus_GPa": 61.9, "shear_modulus_GPa": 36.7, "young_modulus_GPa": 91.9, "poisson_ratio": 0.25, "elastically_stable": true, "elastic_constants_GPa": {"C11": 189, "C12": 69.7, "C13": 53.8, "C22": 278, "C23": 25.3, "C33": 43.7, "C44": 26.0, "C55": 20.4, "C66": 110, "C15": 21.3, "C25": 5.2, "C35": -8.0, "C46": 18.3}, "density_g_per_cm3": 2.24, "hydrostatic_bulk_modulus_GPa": 33.9, "bulk_modulus_bounds_GPa": [33.9, 89.8], "shear_modulus_bounds_GPa": [18.1, 55.3], "universal_anisotropy_index": 12, "bulk_over_shear_modulus": 1.68, "young_moduli_along_x_y_z_GPa": [69.6, 251, 17.4], "linear_compressibilities_along_x_y_z_per_TPa": [-8.06, 1.96, 35.7], "longitudinal_sound_speed_km_per_s": 7.03, "transverse_sound_speed_km_per_s": 4.05, "mean_sound_speed_km_per_s": 4.49, "debye_temperature_K": 638, "minimum_lattice_thermal_conductivity_W_per_m_K": 1.9}, "measured": ["The measured hardness is 1.88 GPa, a Vickers hardness, under 2.94 N, by microindentation, on a single crystal (Zhang et al., Light: Science & Applications, 2022).", "A hardness depends on the load, and on the sample's defects and grain size.", "Measured: density 2.18 g/cm³.", "Measured: density 2.223 g/cm³ (298 K)."], "structure": {"cell": {"a": 5.819, "b": 4.354, "c": 6.412, "beta": 114.88}, "sites": [["Li", "4e", 0.0654, 0.2123, 0.1546], ["B", "4e", 0.3751, 0.6756, 0.2271], ["O", "4e", 0.144, 0.724, 0.6819], ["O", "4e", 0.415, 0.1441, 0.7411]], "relaxed_in": "r²SCAN", "starting_structure": "a measured one from the Crystallography Open Database"}, "ground_state": {"method": "r²SCAN", "program": "dft", "energy_above_hull_meV_per_atom": 16, "magnetic_order": "none"}, "notes_on_the_results": {"notes": ["The crystal is so anisotropic that its polycrystal's moduli are only a rough guide.", "The remaining notes are on the crystal's structure and ground state.", "The crystal lies 16 meV per atom above another structure of this formula, a measured one (COD 9009881) in space group I-42d."]}, "run_times": {"this_property": ["r²SCAN relaxation in a fixed cell for the elastic constants, 5 runs (16 atoms, 144 k-points): from 12 s (6 steps) to 23 s (5 steps) on 4 vCPUs, summing to 87 s.", "r²SCAN relaxation in a fixed cell for the elastic constants, 4 runs (16 atoms, 144 k-points, 5 steps): 7 to 12 s each on 16 vCPUs (AMD EPYC), summing to 39 s.", "Together these used 16 vCPU-minutes."]}}